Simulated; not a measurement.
{"material": "amorphous SiO₂/largely crystalline HfO₂ with an oxide layer of 75% Sr and 25% In", "family": "dipole layers between amorphous silica and largely crystalline hafnia", "design": {"dopant": "Sr", "codopant": "In", "share": 25}, "added_cations_1e14_per_cm2": {"In": 1.81, "Sr": 5.44}, "method": "Learned potentials made this structure. NEP89 quenched the two films, and PET-MAD relaxed them, and then, with every mass set to 25 u, melted the middle of the stack at 5000 K, held it at 3200 K for 4.5 ps, cooled it to 1400 K in 9 ps and then to 100 K, and relaxed it. r²SCAN at 500 eV (PAW, Γ point, dipole correction) then relaxed it for up to 12 steps, towards 0.12 eV/Å. Atoms tagged 0 stayed where the potentials put them, and those tagged 2 moved as one body. The undoped stacks' and crystalline oxides' values were calculated beforehand in the DFT code, with the same PAW files. A threshold shift is the vacuum step of a blank, which is the same stack with a layer of HfO₂, less this stack's.", "check_against_measurements": "This method missed its check: for six elements, differences between mean shifts were 0.32 V off, where 0.25 was allowed and predicting no change gives 0.44. That supports a large change's direction, and not its size. The other quantities are unchecked. No measured shift was compared for In. Measured with Sr alone, in other stacks: the most negative of five caps of unknown dose (Kirsch et al., Applied Physics Letters, 2008), whose shifts were 0.25 to 0.6 V in size (Sivasubramani et al., VLSI Symposium 2007).", "limits": "There is no silicon channel, gate metal or fixed charge, and the layer was put at the interface by hand. The potentials have no explicit long-range electrostatics. PET-MAD's energies favour large dipoles more than r²SCAN's do, so it probably exaggerates differences between layers. The slab's free faces can set its gap. The melt's height is fixed by an assumed volume for each oxide, which the added thickness mostly repeats.", "note": "This is one small glass. Its step scatters from glass to glass by 0.6 to 1.2 V, depending on the layer, so only the mean of many is a prediction. A state's shares are as the DFT code divides it among the atoms, and another division would give other shares.", "zero_of_the_shifts": "The blank only adds HfO₂ to HfO₂, which should shift nothing, yet its vacuum step lies 0.26 ± 0.05 V from that of the stack with no layer, for an unknown cause. So the zero of these shifts is unsure by about that much, and those from the blank were mostly more negative than the measured ones.", "threshold_shift_of_all_cells_V": {"mean": -1.067, "standard_error": 0.08, "cells": 127, "mean_from_the_stack_with_no_layer": -0.805}, "r2SCAN": {"vacuum_step_hafnia_less_silica_eV": 0.045, "slab_gap_eV": 3.398, "highest_filled_state_shares": {"O": 0.95, "Si": 0.0, "Hf": 0.04, "Sr": 0.0, "In": 0.0}, "lowest_empty_state_shares": {"O": 0.61, "Si": 0.09, "Hf": 0.07, "Sr": 0.07, "In": 0.16}, "threshold_shift_V": -1.473, "largest_force_left_eV_per_angstrom": 0.081, "dopants": {"In": {"effective_coordination_number": 4.81, "oxygen_bond_angstrom": 2.143, "share_of_its_oxygens_on_Si": 0.44, "share_of_its_oxygens_on_Hf": 0.67}, "Sr": {"effective_coordination_number": 5.23, "oxygen_bond_angstrom": 2.558, "share_of_its_oxygens_on_Si": 0.32, "share_of_its_oxygens_on_Hf": 0.81}}, "Si_O_Si_bridges": 42, "oxygens_on_one_Si": 12, "O_O_bonds": 0}, "structure_from_the_learned_potentials": {"cell_angstrom": [10.5, 10.5, 29.0], "elements": "O Si Si Si O O O Si O O O Si Si O Si O Si Si Si O Si O O Si O O O Si Si O O O O O Si O O Si O O Si O O O O Si O O Si O O O O Si O Si O O O Si Si O O Si O O O O O O O O O O O O O O O Hf O O O Hf O O O Hf O O Hf O Hf O O O O Hf O O O Hf O O Hf O O Hf Hf Hf O O O Hf O Hf O O O O O Hf Hf Hf Hf O O O Hf Hf O O Hf O O O Hf Hf Hf O Hf O O O O Sr In Sr Sr Sr O O O In O Sr O O Sr O O", "tags": "00111100000110111001000110100110001110100111110011010100111110001101111012212111111212121221211121122221122121122121221212122111122212221121222111111111111111111", "positions_angstrom": [[3.377, 3.662, 5.863], [4.443, 4.417, 6.846], [7.123, 6.547, 9.026], [3.607, 0.446, 14.539], [7.696, 7.081, 12.419], [1.548, 6.458, 12.01], [4.053, 10.207, 8.311], [3.452, 9.07, 7.308], [10.32, 10.194, 5.676], [0.429, 7.787, 6.959], [9.6, 4.135, 7.174], [3.538, 8.981, 12.006], [4.624, 0.058, 9.801], [0.727, 4.237, 5.219], [8.682, 9.936, 16.271], [3.521, 1.068, 10.453], [0.914, 7.81, 11.325], [1.226, 7.245, 8.308], [0.24, 4.218, 8.293], [3.459, 4.811, 12.982], [5.361, 7.169, 6.791], [0.87, 9.965, 8.131], [9.397, 2.346, 5.185], [8.393, 8.014, 11.351], [0.823, 1.168, 9.983], [4.699, 8.564, 6.404], [8.61, 1.58, 11.147], [9.644, 3.925, 5.587], [10.428, 0.563, 8.806], [1.926, 9.031, 11.735], [8.97, 10.449, 9.29], [4.219, 6.012, 6.724], [7.773, 5.666, 7.818], [6.551, 6.678, 5.799], [2.091, 1.817, 10.808], [4.943, 3.492, 10.71], [10.082, 3.623, 9.677], [0.819, 9.331, 6.631], [8.343, 0.358, 14.959], [2.749, 7.837, 8.146], [1.814, 3.294, 6.065], [8.232, 7.451, 9.818], [4.264, 1.93, 14.242], [3.896, 10.049, 13.133], [6.325, 4.587, 12.494], [3.167, 6.047, 12.008], [6.019, 4.172, 6.454], [0.948, 5.666, 8.404], [7.819, 0.32, 10.39], [6.245, 0.52, 9.878], [9.992, 1.498, 7.553], [9.955, 8.235, 11.868], [1.41, 1.772, 5.655], [3.682, 4.134, 9.902], [2.364, 9.515, 6.18], [7.235, 5.285, 6.309], [3.923, 7.444, 12.471], [2.337, 3.341, 10.268], [0.725, 7.756, 9.75], [8.994, 3.198, 10.837], [6.288, 4.362, 10.902], [4.112, 3.984, 8.371], [5.928, 7.349, 8.319], [10.37, 1.303, 5.971], [6.265, 5.762, 10.141], [9.377, 3.895, 12.232], [1.483, 3.366, 7.663], [7.77, 9.554, 11.447], [4.498, 9.218, 10.728], [7.559, 3.638, 10.251], [3.486, 5.663, 10.454], [8.346, 4.826, 5.192], [7.007, 3.535, 14.642], [3.411, 5.323, 21.997], [10.41, 0.072, 21.994], [4.965, 0.699, 17.814], [6.909, 7.851, 21.807], [5.267, 1.454, 20.168], [2.005, 0.5, 14.903], [5.067, 3.715, 13.965], [4.649, 4.828, 15.49], [5.477, 4.597, 17.898], [5.133, 7.61, 15.931], [10.41, 3.849, 23.383], [9.973, 0.072, 17.1], [8.659, 2.556, 23.754], [7.467, 2.257, 17.75], [1.66, 1.186, 22.277], [8.828, 8.957, 19.402], [5.159, 7.808, 23.762], [3.411, 3.848, 23.38], [3.0, 6.012, 18.032], [5.162, 1.185, 22.277], [2.167, 0.633, 17.632], [1.578, 6.486, 20.198], [6.01, 9.467, 19.381], [3.409, 2.597, 21.793], [10.339, 7.59, 19.56], [0.921, 9.201, 19.216], [1.664, 4.996, 23.814], [3.41, 0.07, 21.991], [8.66, 6.441, 22.294], [1.659, 2.555, 23.748], [3.146, 3.067, 18.72], [6.193, 5.954, 16.546], [8.66, 10.252, 23.811], [10.411, 5.325, 22.001], [7.134, 7.907, 19.721], [10.409, 9.105, 23.389], [9.242, 6.495, 16.186], [8.087, 5.266, 17.197], [5.16, 2.554, 23.749], [10.403, 2.601, 21.796], [1.069, 1.929, 16.542], [5.161, 4.995, 23.812], [10.389, 0.48, 19.189], [10.401, 7.852, 21.808], [8.657, 7.809, 23.769], [0.047, 6.953, 17.661], [6.909, 2.599, 21.794], [2.142, 3.51, 16.063], [8.66, 1.189, 22.279], [6.766, 0.815, 18.954], [5.162, 6.437, 22.29], [6.912, 3.848, 23.382], [9.95, 5.52, 14.641], [5.238, 6.634, 20.174], [7.394, 6.475, 14.986], [3.429, 7.2, 19.58], [3.41, 9.104, 23.386], [6.912, 5.324, 21.999], [1.661, 10.251, 23.808], [5.298, 9.16, 17.27], [5.159, 10.251, 23.809], [1.657, 7.809, 23.761], [8.662, 4.997, 23.815], [3.606, 4.353, 17.275], [3.468, 1.191, 19.104], [6.91, 9.103, 23.388], [1.595, 1.204, 20.174], [1.66, 6.438, 22.291], [6.911, 0.071, 21.994], [3.408, 7.849, 21.806], [8.624, 6.404, 20.147], [4.454, 10.04, 15.559], [6.241, 8.437, 13.999], [8.185, 2.357, 15.85], [1.075, 3.984, 13.704], [7.286, 4.21, 19.38], [1.66, 8.921, 16.871], [8.626, 1.082, 20.046], [3.633, 8.712, 18.362], [7.302, 9.963, 17.143], [8.175, 5.186, 13.49], [6.576, 7.398, 17.901], [1.143, 3.788, 19.93], [9.162, 8.495, 15.713], [10.169, 2.357, 15.105], [10.417, 0.501, 13.36], [1.604, 1.876, 12.317], [0.108, 2.37, 18.234]]}, "structure_after_r2SCAN": {"cell_angstrom": [10.5, 10.5, 29.0], "elements": "O Si Si Si O O O Si O O O Si Si O Si O Si Si Si O Si O O Si O O O Si Si O O O O O Si O O Si O O Si O O O O Si O O Si O O O O Si O Si O O O Si Si O O Si O O O O O O O O O O O O O O O Hf O O O Hf O O O Hf O O Hf O Hf O O O O Hf O O O Hf O O Hf O O Hf Hf Hf O O O Hf O Hf O O O O O Hf Hf Hf Hf O O O Hf Hf O O Hf O O O Hf Hf Hf O Hf O O O O Sr In Sr Sr Sr O O O In O Sr O O Sr O O", "tags": "00111100000110111001000110100110001110100111110011010100111110001101111012212111111212121221211121122221122121122121221212122111122212221121222111111111111111111", "positions_angstrom": [[3.377, 3.662, 5.863], [4.443, 4.417, 6.846], [7.12, 6.541, 9.034], [3.738, 0.313, 14.558], [7.737, 7.02, 12.413], [1.575, 6.417, 12.009], [4.053, 10.207, 8.311], [3.452, 9.07, 7.308], [10.32, 10.194, 5.676], [0.429, 7.787, 6.959], [9.6, 4.135, 7.174], [3.589, 8.908, 12.0], [4.631, 0.016, 9.811], [0.727, 4.237, 5.219], [8.806, 9.843, 16.292], [3.53, 1.006, 10.487], [0.945, 7.773, 11.335], [1.226, 7.245, 8.308], [0.24, 4.218, 8.293], [3.504, 4.749, 13.0], [5.361, 7.169, 6.791], [0.87, 9.965, 8.131], [9.397, 2.346, 5.185], [8.417, 7.979, 11.362], [0.829, 1.153, 9.985], [4.699, 8.564, 6.404], [8.596, 1.564, 11.121], [9.644, 3.925, 5.587], [10.428, 0.563, 8.806], [1.975, 8.976, 11.748], [8.975, 10.436, 9.273], [4.219, 6.012, 6.724], [7.773, 5.666, 7.818], [6.551, 6.678, 5.799], [2.102, 1.767, 10.835], [4.993, 3.449, 10.686], [10.1, 3.605, 9.666], [0.819, 9.331, 6.631], [8.472, 0.337, 15.04], [2.749, 7.837, 8.146], [1.814, 3.294, 6.065], [8.245, 7.428, 9.816], [4.361, 1.804, 14.244], [4.002, 9.945, 13.13], [6.36, 4.557, 12.501], [3.188, 5.975, 12.025], [6.019, 4.172, 6.454], [0.948, 5.666, 8.404], [7.828, 0.29, 10.384], [6.246, 0.477, 9.883], [9.992, 1.498, 7.553], [9.984, 8.203, 11.865], [1.41, 1.772, 5.655], [3.709, 4.086, 9.916], [2.364, 9.515, 6.18], [7.235, 5.285, 6.309], [3.963, 7.37, 12.467], [2.376, 3.278, 10.279], [0.745, 7.745, 9.755], [9.022, 3.173, 10.838], [6.316, 4.353, 10.911], [4.112, 3.984, 8.371], [5.928, 7.349, 8.319], [10.37, 1.303, 5.971], [6.26, 5.748, 10.136], [9.441, 3.842, 12.231], [1.483, 3.366, 7.663], [7.801, 9.521, 11.43], [4.509, 9.15, 10.692], [7.603, 3.665, 10.257], [3.497, 5.607, 10.464], [8.346, 4.826, 5.192], [7.106, 3.375, 14.586], [3.601, 5.131, 21.999], [10.6, -0.12, 21.996], [5.125, 0.534, 17.836], [7.099, 7.659, 21.808], [5.428, 1.29, 20.179], [2.134, 0.331, 14.918], [5.172, 3.587, 13.976], [4.759, 4.663, 15.505], [5.592, 4.455, 17.926], [5.179, 7.444, 16.04], [10.601, 3.657, 23.384], [10.155, -0.121, 17.103], [8.849, 2.364, 23.756], [7.59, 2.152, 17.831], [1.85, 0.994, 22.278], [9.038, 8.795, 19.474], [5.349, 7.616, 23.764], [3.601, 3.656, 23.381], [3.15, 5.881, 18.027], [5.352, 0.993, 22.278], [2.332, 0.455, 17.645], [1.751, 6.298, 20.194], [6.204, 9.295, 19.4], [3.599, 2.405, 21.795], [10.526, 7.4, 19.568], [1.131, 8.991, 19.212], [1.854, 4.804, 23.815], [3.6, -0.122, 21.992], [8.85, 6.249, 22.295], [1.849, 2.363, 23.749], [3.291, 2.901, 18.737], [6.296, 5.797, 16.583], [8.85, 10.06, 23.812], [10.601, 5.133, 22.003], [7.334, 7.742, 19.726], [10.599, 8.913, 23.391], [9.302, 6.392, 16.194], [8.214, 4.996, 17.092], [5.35, 2.362, 23.75], [10.593, 2.409, 21.797], [1.215, 1.749, 16.58], [5.351, 4.803, 23.814], [10.565, 0.261, 19.214], [10.591, 7.66, 21.809], [8.848, 7.617, 23.77], [0.146, 6.815, 17.627], [7.099, 2.407, 21.796], [2.273, 3.344, 16.093], [8.85, 0.996, 22.281], [6.957, 0.667, 19.01], [5.352, 6.245, 22.292], [7.102, 3.656, 23.383], [10.048, 5.488, 14.627], [5.437, 6.466, 20.146], [7.416, 6.328, 14.971], [3.61, 7.038, 19.609], [3.6, 8.912, 23.387], [7.102, 5.132, 22.0], [1.851, 10.059, 23.809], [5.479, 9.039, 17.315], [5.349, 10.058, 23.81], [1.848, 7.617, 23.762], [8.852, 4.805, 23.816], [3.722, 4.198, 17.304], [3.632, 1.022, 19.134], [7.1, 8.911, 23.39], [1.768, 1.006, 20.177], [1.85, 6.246, 22.292], [7.101, -0.122, 21.996], [3.598, 7.656, 21.807], [8.813, 6.213, 20.131], [4.626, 9.898, 15.542], [6.197, 8.242, 14.033], [8.309, 2.348, 15.943], [1.167, 3.882, 13.805], [7.378, 4.08, 19.454], [1.883, 8.723, 16.885], [8.813, 0.899, 20.059], [3.834, 8.564, 18.42], [7.472, 9.875, 17.225], [8.248, 5.099, 13.498], [6.907, 7.261, 17.842], [1.269, 3.593, 19.947], [9.165, 8.388, 15.684], [10.299, 2.276, 15.17], [10.47, 0.426, 13.468], [1.618, 1.807, 12.34], [0.259, 2.175, 18.264]]}, "run_times": ["melt and quench of 2 cells with the learned potential PET-MAD, 64 runs (161 atoms): 3,834 to 8,552 s each on 4 vCPUs (AMD EPYC).", "r²SCAN relaxation, 128 runs (161 atoms): 103 to 1,333 s each on 16 vCPUs (AMD EPYC, Intel Xeon).", "HSE06 single point, 4 runs (161 atoms): 414 to 574 s each on 16 vCPUs (AMD EPYC)."]}